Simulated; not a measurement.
{"formula": "PdAg3Au4", "space_group": "I4/mmm", "property": "relaxed structure and formation energy", "method": {"name": "r²SCAN", "program": "dft", "known_error": "On alloys and other crystals with few anions or none in our tests, it missed measured formation enthalpies by 0.05 eV per atom and volumes by 1.5% on average. Its competing phases and elements may have used any of our builds. Put on one zero, their energies agreed within 0.13 meV per atom in nine of ten, but about one magnetic run in fifty ended in another state."}, "notes": ["A learned potential took the relaxation's first steps, and DFT finished it. No distortion of lower symmetry was looked for, except any that an order of spins or orbitals brings, so the crystal may be unstable against one.", "The values with spin–orbit coupling rest on a further run, with no atom moved. All the others leave it out.", "The hull is built from a list of measured and predicted phases of these elements, in the same method. Most of those were relaxed by a learned potential and then loosely by DFT, which in a few left the potential's cell as it was.", "In our tests the cohesive energies of 22 transition metals missed by 0.4 eV per atom on average, and a compound carries its elements' errors in proportion.", "The states at the Fermi level are averaged over about 0.1 eV.", "A label such as Ag1 counts that element's sites, in the structure's order.", "The formation energy is relative to fcc Pd (ferromagnetic in r²SCAN, unlike the real metal; the moments lower that metal by about 10 meV per Pd atom), fcc Ag and fcc Au.", "Our list of phases has no other structure of this formula, so none was compared."], "values": {"formation_energy_eV_per_atom": -0.102, "energy_above_hull_meV_per_atom": 0, "cohesive_energy_eV_per_atom": 3.4, "band_gap_eV": 0.0, "states_at_fermi_level_per_eV_per_atom": 0.28, "unenhanced_sommerfeld_coefficient_mJ_per_K2_per_mol_of_atoms": 0.65, "density_g_per_cm3": 14.84, "volume_Å3_per_atom": 17.04, "magnetic_order": "none", "formation_energy_with_spin_orbit_eV_per_atom": -0.102, "band_gap_with_spin_orbit_eV": 0.0, "states_at_fermi_level_with_spin_orbit_per_eV_per_atom": 0.28, "dimensions_of_bonding": 3, "is_polar": false, "nearest_neighbours_Å": {"Ag–Au": 2.87, "Pd–Au": 2.87, "Ag–Ag": 2.89}, "neighbours": {"Pd": "8 Au at 2.87 Å and 4 Ag at 2.89 Å [cuboctahedron]", "Ag1": "8 Au at 2.87 Å and 4 Pd at 2.89 Å [cuboctahedron]", "Ag2": "4 Ag at 2.89 Å and 8 Au at 2.91 Å [cuboctahedron]", "Au": "2 Pd at 2.87 Å, 6 Ag (2 at 2.87 and 4 at 2.91 Å) and 4 Au at 2.89 Å [cuboctahedron]"}, "lowest_mixture_of_other_formulas": [{"formula": "AgAu", "space_group": "P4/mmm", "share_of_atoms": 0.5, "formation_energy_eV_per_atom": -0.079, "structure_is_by_analogy": true}, {"formula": "PdAgAu2", "space_group": "P4/mmm", "share_of_atoms": 0.5, "formation_energy_eV_per_atom": -0.122, "structure_is_from": "Alexandria"}], "energy_above_that_mixture_meV_per_atom": -1}, "structure": {"cell": {"a": 4.082, "c": 16.36}, "sites": [["Pd", "2a", 0, 0, 0], ["Ag", "2b", 0, 0, 0.5], ["Ag", "4e", 0, 0, 0.2496], ["Au", "8g", 0, 0.5, 0.1232]], "relaxed_in": "r²SCAN", "before_relaxation": {"source": "a calculated one from the Alexandria database", "space_group": "I4/mmm", "cell": {"a": 4.14, "c": 16.457}, "sites": [["Pd", "2a", 0, 0, 0], ["Ag", "2b", 0, 0, 0.5], ["Ag", "4e", 0, 0, 0.2497], ["Au", "8g", 0, 0.5, 0.1231]]}}, "notes_on_the_results": {"notes": ["The relaxed crystal is itself among the listed phases, one from Alexandria.", "No lower state came from starting with parallel or opposed spins."]}, "run_times": {"relaxation_and_ground_state": ["The learned potential PET-MAD, first guess at the structure, which DFT may not use (8 atoms): 15 s on 4 vCPUs (AMD EPYC).", "r²SCAN single point, 8 runs: from 8 s (8 atoms, 243 k-points, light settings) to 31 s (16 atoms, 144 k-points, spin-polarised, light settings) on 4 vCPUs (AMD EPYC), summing to 1.9 min.", "r²SCAN single point, 2 runs (16 atoms, 144 k-points, spin-polarised, light settings): 15 to 19 s each on 16 vCPUs (AMD EPYC).", "r²SCAN relaxation, 2 runs (8 atoms, 6 steps): 11 s (400 k-points) and 14 s (675 k-points) on 16 vCPUs (AMD EPYC).", "r²SCAN single point with band energies (8 atoms, 400 k-points, bands at 157 k-points): 26 s on 4 vCPUs (AMD EPYC).", "r²SCAN single point with density of states (8 atoms, 147 k-points, 1,176-point k-mesh for the density of states): 18 s on 4 vCPUs (AMD EPYC).", "r²SCAN+SOC single point with density of states (8 atoms, 147 k-points, 1,176-point k-mesh for the density of states): 21 s on 16 vCPUs (AMD EPYC).", "Together these used 33 vCPU-minutes."]}}